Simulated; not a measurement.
{"formula": "SrSb2", "space_group": "P2_1/m", "property": "electron–phonon coupling and superconductivity", "method": {"name": "An attempt at harmonic phonons and their coupling to the electrons by linear response in PBEsol, with spin–orbit coupling, and then at the isotropic Eliashberg equations, with an assumed μ* of 0.13, the conventional value (arXiv:cond-mat/9604124), which we take at the phonons' root mean square energy", "program": "dft"}, "notes": ["The DFT code relaxed the crystal again in PBEsol, where its volume is 4.9% smaller and its cell's proportions change by 5%. Linear response gave its harmonic phonons and their coupling to the electrons, with spin–orbit coupling, on a mesh that stands for a supercell 11 Å wide. The electrons' smearing of 0.4 eV, with which the phonons were calculated, can hide a weak charge-density wave. For the sums over the Fermi surface, the phonons and their coupling were interpolated onto a much denser mesh.", "The second relaxation and the linear response have no dispersion forces.", "The second relaxation has no spin–orbit coupling.", "It's in PBEsol since we don't run r²SCAN's linear response with spin–orbit coupling."], "caution": "Some of these results are doubtful; see the notes after them.", "values": {"electron_phonon_coupling_lambda": null, "superconducting_temperature_K": null}, "structure": {"cell": {"a": 4.908, "b": 4.296, "c": 9.224, "beta": 100.86}, "sites": [["Sr", "2e", 0.1016, 0.25, 0.2145], ["Sb", "2e", 0.4371, 0.25, 0.8909], ["Sb", "2e", 0.6883, 0.25, 0.4808]], "relaxed_in": "r²SCAN+rVV10", "starting_structure": "a calculated one from the Materials Project"}, "ground_state": {"method": "r²SCAN+rVV10", "program": "dft", "energy_above_hull_meV_per_atom": 0, "magnetic_order": "none"}, "notes_on_the_results": {"notes": ["No value is given. The run for the linear response has 7.3 times as many states at the Fermi level as the ground state's, so its coupling could be that of another state. Relaxed again, its volume is 4.9% smaller and its cell's proportions change by 5%.", "The run's numbers follow all the same. They may be far off.", "Coupling: λ = 0.43, with 0.23 states per eV per atom at PBEsol's Fermi level. The phonons that couple have a logarithmic mean of 7.7 meV and a root mean square of 9.8 meV, so λ⟨ω²⟩ = 42 meV². That product goes inversely as the mass of the atoms that move, so it weighs light atoms most, and compares the strength of scattering only between crystals of like masses. The highest phonon is 19.4 meV.", "Phonons under 7.5 meV give half of λ. By wavevector, the 19% of the zone that couples most strongly gives half. The three lowest of the 18 branches give 37%. By the atoms that move, Sr gives 0.10 and Sb gives 0.34.", "Transition: the isotropic Eliashberg equations give 0.24 K with an assumed repulsion of μ* = 0.13 at the phonons' root mean square energy, 0.50 K with 0.10 and none down to 0.1 K with 0.16. McMillan's formula gives 0.29 K, and Allen and Dynes's 0.29 K.", "The anisotropic equations, which let the gap vary over the Fermi surface as it can in a clean crystal, and follow the density of states away from the Fermi level, give 0.75 K. At a quarter of that temperature, the middle 90% of the states at the Fermi level have gaps of 0.006 to 0.133 meV, a spread of 166% of their mean. With a transition under 1 K, that spread is unsure, and isn't among the values.", "The coupling makes the electrons 1 + λ = 1.43 times as heavy, and with that their heat capacity over the temperature is γ = 2.29 mJ/(mol K²) per formula unit. The bands alone give a plasma energy of E = 2.0 eV and a Fermi speed of v = 0.45 × 10⁶ m/s, in the mean over directions. Without defects, the London penetration depth is then ħc√(1 + λ)/E = 118 nm. Mitrović's fit gives a superconducting gap of Δ = 0.0364 meV for the isotropic transition, and so a coherence length of ħv/(πΔ(1 + λ)) = 1820 nm.", "With an eighth of the points on the mesh for the Fermi surface, λ comes out 2% higher, and the transition within 0.1 K. The full mesh's density of states is within 3% of the converged one. The phonons' own mesh wasn't refined. The phonons were calculated directly at none of the wavevectors that would double the primitive cell, so an instability there could be missed.", "The remaining notes are on the crystal's structure and ground state.", "Learned potentials relaxed some other structures of this formula and put them higher, and DFT didn't calculate them, so one may still be lower.", "The ground state's bands, in r²SCAN+rVV10, touch or overlap only slightly, and that functional can close a real gap."], "on_the_method": {"known_error": "In our tests on 11 heavy superconductors it gave 0.4 to 3.4 times the measured transition temperatures, and typically 0.8 times. Those runs had passed the checks that this one failed."}}, "run_times": {"this_property": ["PBEsol single point, 2 runs (6 atoms): 4 s (48 k-points) and 12 s (480 k-points) on 4 vCPUs.", "PBEsol relaxation (6 atoms, 216 k-points, 7 steps): 14 s on 4 vCPUs (Intel Xeon).", "PBEsol+SOC DFPT electron–phonon coupling with its ground state, Boltzmann resistivity and Eliashberg equations (6 atoms, 243 k-points, 9-point q-mesh, 4,608-point fine k- and q-mesh): 86 min on 60 vCPUs (Intel Xeon).", "Together these used 86 vCPU-hours."]}}